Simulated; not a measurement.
{"formula": "CaCu2Ge2", "space_group": "I4/mmm", "property": "electric field gradients and quadrupole couplings", "method": {"name": "r²SCAN", "program": "dft", "known_error": "In our tests on 74 crystals, 83 quadrupole couplings of various elements lay typically 10% from the measured ones, and within 25% four times in five, though small ones can be far off."}, "notes": ["The gradients are for atoms at rest. Vzz is the tensor's principal value of largest size. A coupling is the size of eQVzz/h, for the isotope's tabulated quadrupole moment Q (Stone, IAEA, INDC(NDS)-0833, 2021)."], "caution": "Some of these results are doubtful; see the notes after them.", "values": {"sites": {"Ca": {"Vzz_1e21_V_per_m2": 0.37, "asymmetry": 0.0, "isotope": "43Ca", "quadrupole_coupling_size_MHz": 0.363, "highest_NQR_line_MHz": 0.078}, "Cu": {"Vzz_1e21_V_per_m2": 0.09, "asymmetry": 0.0, "Vzz_axis": "along c", "isotope": "63Cu", "quadrupole_coupling_size_MHz": 0.496, "highest_NQR_line_MHz": 0.248}, "Ge": {"Vzz_1e21_V_per_m2": 5.29, "asymmetry": 0.0, "isotope": "73Ge", "quadrupole_coupling_size_MHz": 25.0, "highest_NQR_line_MHz": 4.17}}}, "structure": {"cell": {"a": 4.114, "c": 10.177}, "sites": [["Ca", "2a", 0, 0, 0], ["Cu", "4d", 0, 0.5, 0.25], ["Ge", "4e", 0, 0, 0.3778]], "relaxed_in": "r²SCAN", "starting_structure": "a calculated one from the Materials Project"}, "ground_state": {"method": "r²SCAN", "program": "dft", "energy_above_hull_meV_per_atom": 0, "magnetic_order": "none"}, "notes_on_the_results": {"notes": ["At Cu, a coarser mesh of k-points changes the gradient by 7%.", "By Löwdin's projections, Cu's d orbitals hold 9.71 electrons, and dxy + dx²−y² − (dxz + dyz)/2 − dz² is +0.01, with z along the axis of Vzz. These counts move charge from anions to cations, so they compare only between sites with like neighbours, and to about 0.03 electron. A positive imbalance makes Vzz more positive, but uneven p orbitals, which aren't counted, often outweigh it.", "At Ca and Ge, a coarser mesh of k-points may change the gradient by up to a quarter, or by 0.04 × 10²¹ V/m² where it is small."]}, "run_times": {"this_property": ["r²SCAN single point with electric field gradients, 2 runs (5 atoms): 13 s (2,304 k-points) and 19 s (4,608 k-points) on 4 vCPUs (AMD EPYC).", "r²SCAN single point (5 atoms, 1,125 k-points): 9 s on 4 vCPUs (AMD EPYC).", "Together these used 2.7 vCPU-minutes."]}}